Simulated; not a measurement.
{"fragment": "CH3CH2CH2", "formula": "C3H7", "face": "C54-TiSi₂(111)", "about": "Part of a network of reactions for the thermal atomic layer deposition of TiSi2 on itself. The slab was cut from the crystal at rev-vdW-DF2's lattice (a = 4.805, b = 8.267, c = 8.541 Å), and is 6.9 Å thick, with its lowest 42% of atoms held and Si outermost. In rev-vdW-DF2 it had the lowest surface energy of 26 endings of 9 low-index faces that aren't polar, each in its smallest cell, at chemical potentials midway between those of the film's equilibria with its two neighbouring solids. In rev-vdW-DF2's tests of this slab with Cl, CO and an adatom, a finer k-mesh than the energies' moved an energy of adsorption by up to 0.01 eV (1.1%), a wider cell (where the site was the same) by 0.006 eV (0.5%), and more held layers by 0.04 eV (3.5%), where the percentages are of those energies' mean size. The film is taken to be this form of the crystal, though it may grow in another, or be amorphous.", "method": "Plane-wave PAW DFT. rev-vdW-DF2 made the structures and vibrations, from starts that learned potentials proposed, and r²SCAN+rVV10, optB88-vdW and RPBE are single points on those structures. optB88-vdW is close kin to rev-vdW-DF2, so their agreement shows little, and RPBE has no dispersion, so it binds large fragments too weakly. A star marks what is adsorbed. Each fragment is alone in its cell on a clean face, where a film that grows is crowded and rough. Energies are electronic, with no zero-point energy unless they say so. The slab is Ti24Si48, with its lowest 30 atoms held, in a cell of 1.36 nm² by 25 Å, with a dipole correction. Its k-mesh is 2×2 shifted for structures and 3×3 for energies, which are extrapolated from a Gaussian smearing of 0.2 eV. Each energy had a search for lower electronic states. rev-vdW-DF2's also tested for a magnet, and the other methods have spin only where it found one. Free molecules and solids were relaxed in rev-vdW-DF2 too, in cells and meshes of their own, and each method has one cutoff for them and the slab. Atoms count as bonded within 1.22 times the sum of their covalent radii plus 0.1 Å, and hollows of different stacking aren't told apart. Wavenumbers are with the slab held still, so by the reduced mass the stretch of a bond to one of its atoms is too low, by up to about half where that atom is much the lighter.", "search": "The learned potential PET-MAD relaxed 112 starts, which were made by docking it at random sites. It then tried 64 changes to the lowest. Another learned potential relaxed 144 more starts. DFT relaxed 5 of the proposed structures.", "known_errors": ["Against 9 binding energies of H, O and small molecules on Ru, Rh and Ir, derived from measurements, the mean absolute error was 0.33 eV (29% of the mean size) in rev-vdW-DF2, 0.49 (43%) in r²SCAN+rVV10, 0.33 (29%) in optB88-vdW and 0.29 (25%) in RPBE. In rev-vdW-DF2, all of them were too strong. RPBE's error is mostly that of NH₃ and two alkanes, which it binds too weakly or not at all. In rev-vdW-DF2, 7 differences between them of over 0.2 eV (0.61 on average) were 25% off, and 100% had the right sign. So rev-vdW-DF2 missed our pass mark (0.2 eV and 25%, with differences under 50% off and 85% right in sign). Trends between faces are barely tested. No measured case had a halogen, a precursor or a large ligand, or was on Mo or a compound.", "A random 75 early fragments were searched again, about three times as hard and from another seed. In rev-vdW-DF2 that found a state over 0.1 eV lower (3% of a mean formation energy) in 6 of them, by at most 0.8 eV. The larger ones among them had had about 50 to 65 starts on PET-MAD, where later ones have 112."], "formation_energy_eV": {"reaction": "3 CH4(g) → CH3CH2CH2* + 2.5 H2(g)", "rev-vdW-DF2": 1.42, "r²SCAN+rVV10": 1.58, "optB88-vdW": 1.41, "RPBE": 2.32, "range": "0.91 eV, 54% of their mean size (0.17 eV without RPBE)", "signs": "agree"}, "in_rev-vdW-DF2": {"bonded": "C to 1 Si", "bonds_to_the_slab_Å": {"C1–Si(s)": [1.92]}, "own_bonds_Å": {"C1–C4": 1.53, "C4–C7": 1.53}, "bader_charge_e": -0.65, "bader_charges_e": {"C1": -0.69, "C4": 0.06, "C7": 0.03}, "work_function_eV": {"clean": 4.68, "with_it": 4.36}, "largest_move_of_a_slab_atom_Å": 0.25, "poses_and_their_eV_above_it_on_the_structures_mesh": [["C to 1 Si", 0.0], ["C to 1 Si", 0.03]], "structure_Å": "C1 0.00 0.00 1.50; H2 0.58 -0.72 2.11; H3 0.80 0.74 1.20; C4 -1.05 0.74 2.33; H5 -1.66 1.37 1.66; H6 -1.75 0.00 2.77; C7 -0.43 1.61 3.42; H8 0.18 1.00 4.11; H9 -1.20 2.12 4.01; H10 0.23 2.38 2.98; Si(s) -0.69 -1.05 0.05"}, "run_times": ["a search for a fragment's poses with the learned potential PET-MAD (82 atoms): 561 s on 16 vCPUs (AMD EPYC).", "relaxations with a learned potential, and not DFT (82 atoms): 22 s on one shared H100.", "rev-vdW-DF2 relaxation of a slab, 6 runs (72 to 82 atoms): 25 to 375 s each on 16 vCPUs (AMD EPYC, Intel Xeon).", "rev-vdW-DF2 single point on a slab, with a search for lower electronic states, 3 runs (72 to 82 atoms): 14 to 294 s each on 16 vCPUs (AMD EPYC).", "r²SCAN+rVV10 single point on a slab, with a search for lower electronic states, 2 runs (72 to 82 atoms): 85 to 100 s each on 16 vCPUs (AMD EPYC).", "optB88-vdW single point on a slab, with a search for lower electronic states, 2 runs (72 to 82 atoms): 27 to 59 s each on 16 vCPUs (AMD EPYC).", "RPBE single point on a slab, with a search for lower electronic states, 2 runs (72 to 82 atoms): 19 to 28 s each on 16 vCPUs (AMD EPYC).", "rev-vdW-DF2 force constants of an adsorbate by finite differences in the DFT code, 2 runs (82 atoms): 370 to 461 s each on 16 vCPUs (AMD EPYC)."]}